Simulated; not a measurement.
{"formula": "Pr2Si2O7", "space_group": "P2_1/c", "property": "relaxed structure and formation energy", "method": {"name": "r²SCAN", "program": "our DFT code", "known_error": "On compounds of trivalent lanthanides with 4f in the core in our tests, it missed measured volumes by 1.5% and five formation enthalpies by 0.1 eV per atom on average. Its competing phases and elements may have used one too. Put on one zero, their energies agreed within 0.13 meV per atom in nine of ten, but about one magnetic run in fifty ended in another state."}, "notes": ["A learned potential took the relaxation's first steps, and DFT finished it. No distortion of lower symmetry was looked for, except any that an order of spins or orbitals brings, so the crystal may be unstable against one.", "The hull is built from a list of measured and predicted phases of these elements, in the same method. Most of those were relaxed by a learned potential and then loosely by DFT, which in a few left the potential's cell as it was.", "A label such as Pr1 counts that element's sites, in the structure's order.", "The formation energy is relative to double hcp Pr, diamond Si and O₂ molecules.", "Pr is calculated as trivalent, with its 4f electrons held in the core, so their moment and levels are left out. Its PAW file is pslibrary's, regenerated with an added f projector that was set by agreement with VASP.", "Holding 4f in the core leaves false steps in formation energy from one lanthanide to the next. In our tests against measurement, and relative to La₂O₃, the sesquioxides in plain r²SCAN are bound too weakly by 0.4 eV for each Pr, 0.25 for Nd and 0.1 for Sm, and too strongly by up to 0.1 for Tb to Er and 0.2 for Tm. Gd's and Lu's, with 4f in the valence, are 0.15 and 0.2 too weak on that scale. The steps are smaller in alloys. The energy above the hull mostly cancels these steps. A frozen 4f shell overstates the lanthanides' contraction. In our r²SCAN tests against measured cells, insulators' volumes were typically 2% too large with Pr or Nd and 1 to 2% too small with Dy to Tm, against 0.5% too large with Y, La or Lu. Pr's filled 4f level can really lie above the anions' bands, and narrow the gap greatly. Pr₂O₃'s measured optical gap is 3.9 eV (quoted by Boust et al., arXiv:2110.00400), while in our test HSE06 gave 5.3 with Pr's 4f shell frozen.", "The gap in r²SCAN is usually too narrow, unless a real 4f level lies inside it."], "values": {"formation_energy_eV_per_atom": -3.422, "energy_above_hull_meV_per_atom": 0, "band_gap_eV": 5.76, "gap_is_direct": true, "least_direct_gap_eV": 5.76, "density_g_per_cm3": 4.83, "volume_Å3_per_atom": 14.08, "magnetic_order_without_4f_moments": "none", "dimensions_of_bonding": 3, "is_polar": false, "nearest_neighbours_Å": {"Si–O": 1.61, "Pr–O": 2.3}, "neighbours": {"Pr1": "8 O at 2.39 to 2.89 Å [1 more O at 3.52 Å]", "Pr2": "8 O at 2.30 to 2.65 Å [1 more O at 3.41 Å]", "Si1 and Si2": "4 O at 1.61 to 1.65 Å [SiO₄ tetrahedron, angles 103 to 113°]", "O1, O3 and O7": "1 Si at 1.62 to 1.65 Å and 3 Pr at 2.39 to 2.79 Å", "O2 and O5": "1 Si at 1.61 Å and 2 Pr at 2.30 to 2.48 Å", "O4": "1 Si at 1.63 Å and 3 Pr (1 at 2.43, 1 at 2.57 and 1 at 2.89 Å)", "O6": "2 Si at 1.62 and 1.63 Å (132° apart)"}, "shortest_distances_of_other_pairs_Å": {"Si–Si": 2.96, "Pr–Si": 3.15, "Pr–Pr": 3.97}, "lowest_mixture_of_other_formulas": [{"formula": "Pr2SiO5", "space_group": "P2_1/c", "share_of_atoms": 0.727, "formation_energy_eV_per_atom": -3.523, "structure_is_by_analogy": true}, {"formula": "SiO2", "space_group": "P3_221", "share_of_atoms": 0.273, "formation_energy_eV_per_atom": -3.021, "structure_is_from": "the Materials Project"}], "energy_above_that_mixture_meV_per_atom": -36}, "measured": ["Measured at an unlisted temperature: a = 5.407 Å, b = 8.679 Å, c = 14.082 Å and β = 112.53° (Felsche, Zeitschrift für Kristallographie 133, 364, 1971; COD 8103651). The relaxed volume is 1.5% larger. In the measured cell, the relaxed fractional coordinates put every atom within 0.05 Å of its measured place.", "Measured: density 4.9 g/cm³ (α, X-ray density).", "Measured: density 4.86 g/cm³ (type G (pseudo-orthorhombic, P21/n), powder, 293 K, pycnometer).", "Measured: volume 13.87 Å³/atom (diffraction)."], "structure": {"cell": {"a": 5.425, "b": 8.727, "c": 14.139, "beta": 112.29}, "sites": [["Pr", "4e", 0.0188, 0.1894, 0.2681], ["Pr", "4e", 0.3478, 0.1066, 0.5893], ["Si", "4e", 0.2982, 0.7452, 0.0268], ["Si", "4e", 0.407, 0.5055, 0.6793], ["O", "4e", 0.0752, 0.6538, 0.0565], ["O", "4e", 0.2415, 0.7369, 0.9067], ["O", "4e", 0.2433, 0.5862, 0.7409], ["O", "4e", 0.2761, 0.0277, 0.7519], ["O", "4e", 0.3195, 0.1717, 0.1729], ["O", "4e", 0.3344, 0.5789, 0.5663], ["O", "4e", 0.4258, 0.1442, 0.4201]], "relaxed_in": "r²SCAN", "before_relaxation": {"source": "a measured one from the Crystallography Open Database", "space_group": "P2_1/c", "cell": {"a": 5.407, "b": 8.679, "c": 14.082, "beta": 112.53}, "sites": [["Pr", "4e", 0.021, 0.1931, 0.2686], ["Pr", "4e", 0.3481, 0.1051, 0.5901], ["Si", "4e", 0.2968, 0.7473, 0.0252], ["Si", "4e", 0.4085, 0.5036, 0.6789], ["O", "4e", 0.0749, 0.6548, 0.0534], ["O", "4e", 0.2403, 0.7391, 0.906], ["O", "4e", 0.2441, 0.5833, 0.7403], ["O", "4e", 0.2784, 0.0256, 0.7523], ["O", "4e", 0.3192, 0.1747, 0.1724], ["O", "4e", 0.3324, 0.578, 0.5643], ["O", "4e", 0.4287, 0.1434, 0.4217]]}}, "notes_on_the_results": {"notes": ["Through its 8 O, Pr1 shares edges with 7 Pr and 1 Si, and corners with 6 Si. Through its 8 O, Pr2 shares edges with 7 Pr and 3 Si, and corners with 2 Si. Through its 4 O, each Si shares edges with 2 Pr, and corners with 4 Pr and 1 Si (Si–O–Si 132°).", "Only estimates put some other structures of this formula higher, so one may still be lower. They rest partly on a stored DFT result in VASP's r²SCAN, shifted by a fit to the scale of our DFT code's r²SCAN, and partly on a structure that a learned potential relaxed, and DFT didn't. Of those with another symmetry than this one, the nearest is in space group P2_1/m, and is estimated to lie about 20 meV per atom higher.", "The relaxed crystal is itself among the listed phases, one from the Materials Project, and the Materials Project or the COD lists a sample in its space group.", "No moments survive from a start with parallel spins.", "The band gap is direct, at Γ."]}, "run_times": {"relaxation_and_ground_state": ["The learned potential PET-OMat, first guess at the structure, which DFT may not use (44 atoms): 12 s on 4 vCPUs (Intel Xeon).", "Our DFT code, r²SCAN single point, 2 runs (44 atoms): 19 s (20 k-points, spin-polarised) and 22 s (60 k-points) on 16 vCPUs (AMD EPYC).", "Our DFT code, r²SCAN relaxation (44 atoms, 20 k-points, 7 steps): 23 s on 16 vCPUs (AMD EPYC).", "Our DFT code, r²SCAN single point with band energies, 2 runs (44 atoms, 20 k-points): 13 s (bands at 5 k-points) and 27 s (bands at 53 k-points) on 16 vCPUs (AMD EPYC).", "Together these used 29 vCPU-minutes."]}}